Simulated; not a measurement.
{"formula": "TaW3", "space_group": "Fm-3m", "property": "core-level binding energy in X-ray photoemission", "of": {"line": "Ta 4f7/2"}, "method": {"name": "HSE06 without the valence electrons' spin–orbit coupling, with a core electron lifted to the Fermi level on one atom in a supercell of 32 atoms, and the valence electrons relaxed (ΔSCF)", "program": "dft", "known_error": "In our tests without moments, this calculation in HSE06 put 15 measured lines of elements past Ti too low by 0.4 to 2.8 eV, so only differences between one element's crystals should be set against measurements."}, "notes": ["By the DFT code's own estimate, its PAW data for the atom with the hole could move these energies by up to 0.25 eV.", "The energies are the calculation's own, with no measured line to set their scale. In the supercell, the DFT code's search for a lower state of the electrons was off. Satellites, vibrations and surfaces are left out."], "values": {"binding_energy_from_the_fermi_level_eV": 21.7, "counted_from": "the Fermi level"}, "structure": {"cell": {"a": 6.39}, "sites": [["Ta", "4a", 0, 0, 0], ["W", "4b", 0.5, 0.5, 0.5], ["W", "8c", 0.25, 0.25, 0.25]], "relaxed_in": "r²SCAN", "starting_structure": "an ordered model of a disordered alloy, made by putting other elements into a structure from the Materials Project or the Crystallography Open Database and relaxing it with the learned potential PET-OMat"}, "ground_state": {"method": "r²SCAN", "program": "dft", "energy_above_hull_meV_per_atom": 6, "magnetic_order": "none"}, "notes_on_the_results": {"notes": ["The same calculation in plain r²SCAN gives 22.42 eV. Part of that difference is the core's own, and alike in all of the element's crystals."]}, "run_times": {"this_property": ["HSE06 single point (4 atoms, 8×8×8 k-mesh): 28 s on 16 vCPUs (AMD EPYC).", "HSE06 ΔSCF core-level binding energy from a ground state and a spin-polarised core-hole run (32 atoms, 4×4×4 k-mesh): 43 min on 16 vCPUs (AMD EPYC).", "r²SCAN single point (4 atoms, 8×8×8 k-mesh): 4 s on 4 vCPUs (AMD EPYC).", "r²SCAN ΔSCF core-level binding energy from a ground state and a spin-polarised core-hole run (32 atoms, 4×4×4 k-mesh): 29 s on 16 vCPUs (AMD EPYC).", "Together these used 12 vCPU-hours."]}}